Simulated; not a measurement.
{"formula": "MnNiPdPt", "space_group": "Pmmm", "property": "plasma frequency and Fermi velocity", "method": {"name": "r²SCAN", "program": "The DFT code and BoltzTraP2 26.3.1", "known_error": "In our tests on 28 metals, its plasma frequencies missed the measured ones by 13% in the median and were mostly too high, most of all in the magnets Fe and FeSn, at 1.7 and 2.6 times the measured."}, "notes": ["BoltzTraP2 interpolated the bands from 559 irreducible k-points. The sums over the Fermi surface are at 300 K, without spin–orbit coupling. The plasma frequency is Drude's, unscreened. All electrons are taken to have one mean free path λ, which isn't calculated. Correlations that make electrons heavier are left out.", "These are the figures of the magnetic order that is given, and can change much with that order.", "The remaining notes are on the crystal's structure and ground state.", "r²SCAN can give a metal moments that are too large, or that the real one lacks, and can choose the wrong order."], "structure": {"cell": {"a": 3.669, "b": 3.879, "c": 3.871}, "sites": [["Mn", "1a", 0, 0, 0], ["Ni", "1g", 0, 0.5, 0.5], ["Pd", "1d", 0.5, 0, 0.5], ["Pt", "1f", 0.5, 0.5, 0]], "relaxed_in": "r²SCAN", "starting_structure": "a calculated one from the Open Quantum Materials Database"}, "values": {"plasma_frequency_eV": 5.76, "rms_fermi_velocity_1e5_m_per_s": 5.54, "resistivity_times_mean_free_path_1e-16_ohm_m2": 9.56, "lowest_plasma_frequency_eV": 5.72, "highest_plasma_frequency_eV": 5.79, "resistivity_times_mean_free_path_along_best_axis_1e-16_ohm_m2": 9.19, "resistivity_times_mean_free_path_along_worst_axis_1e-16_ohm_m2": 9.81, "spin_polarisation_of_current_percent": 37}, "ground_state": {"method": "r²SCAN", "program": "dft", "energy_above_hull_meV_per_atom": 31, "magnetic_order": "ferromagnetic"}, "notes_on_the_results": {"notes": ["The plasma frequency is 5.79 eV along a, 5.77 along c and 5.72 along b, with a root mean square of 5.76.", "The resistivity times λ is 9.19 × 10⁻¹⁶ Ω m² along c, 9.70 along b and 9.81 along a, with a harmonic mean of 9.56.", "The mean plasma frequency is 4.77 eV for the majority spin and 3.23 eV for the minority spin, which add in squares. In these sums the two spins have 0.19 and 0.38 states per eV and atom, with root-mean-square velocities of 7.89 and 3.82 × 10⁵ m/s. With one relaxation time, the current's spin polarisation is 37%, in favour of the majority spin."]}, "run_times": {"this_property": ["r²SCAN single point with band energies, 3 runs (4 atoms, 3,744 k-points, spin-polarised): from 18 s (bands at 559 k-points) to 22 s (bands at 320 k-points) on 16 vCPUs (AMD EPYC), summing to 59 s.", "BoltzTraP2, band interpolation and Boltzmann transport, 2 runs (4 atoms): 21 s (11 bands, 225 irreducible k-points) and 28 s (14 bands, 559 irreducible k-points) on 4 vCPUs (Intel Xeon).", "Together these used 19 vCPU-minutes."]}}